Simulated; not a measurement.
{"formula": "C5H11Cl2NO2PtS", "space_group": "P1", "property": "refractive index and optical absorption", "method": {"name": "r²SCAN+rVV10 by independent particles, moved to HSE06's gap, without excitons, local fields, phonons or spin–orbit coupling", "program": "dft", "known_error": "In our tests on three crystals of molecules or rare-gas atoms the refractive index was 6 to 9% too high, partly because their relaxed cells are denser than the measured ones."}, "notes": ["If p, d or f levels of Pt form a band edge, spin–orbit coupling mixes them, which can brighten a weak or forbidden transition, though not one that parity forbids, and can shrink the spread between polarisations.", "If this gap lies between the filled and the empty d levels of Pt, excitations within that shell can absorb light far below it.", "The onsets rest on HSE06's gap, which is too narrow in such crystals, and leave out excitons, which lower a real edge and so take back much of that error, or reverse it. In our two tests, that gap lay 0.3 and 0.4 eV above the measured edge of absorption.", "The remaining notes are on the crystal's structure and ground state.", "In a crystal of molecules, the gap in r²SCAN+rVV10 was typically 35 to 45% narrower than by G₀W₀ in our tests.", "With spin–orbit coupling a gap in r²SCAN+rVV10 is usually too narrow, so it needn't be nearer the real one than the gap without."], "caution": "Some of these results are doubtful; see the notes after them.", "values": {"refractive_index_at_long_wavelengths": 1.79, "electronic_permittivity": 3.21, "refractive_index_at_589_nm": 1.82, "refractive_index_at_589_nm_by_polarisation": {"at 7° from a": 1.73, "at 53° from c": 1.83, "at 37° from c": 1.92}, "birefringence_at_long_wavelengths": 0.174, "birefringence_at_589_nm": 0.192, "abbe_number": 35, "onset_of_direct_absorption_at_1_per_μm_eV": 4.53, "onset_above_band_gap_eV": 0.05, "onset_of_direct_absorption_at_10_per_μm_eV": 5.62, "direct_absorption_at_589_nm_per_μm": 0, "efficiency_of_an_ideal_solar_cell_0.5_μm_thick_by_direct_absorption_percent": 0.0}, "structure": {"cell": {"a": 7.159, "b": 8.296, "c": 8.798, "alpha": 74.87, "beta": 84.52, "gamma": 77.06}, "sites": [["N", "1a", 0.0002, -0.0009, -0.0033], ["N", "1a", 0.4044, 0.204, 0.7203], ["H", "1a", 0.0108, 0.5602, 0.7939], ["H", "1a", 0.1187, 0.1547, 0.1861], ["H", "1a", 0.101, 0.6724, 0.4587], ["H", "1a", 0.135, 0.4235, 0.9641], ["H", "1a", 0.1472, 0.9893, 0.9859], ["H", "1a", 0.1997, 0.5145, 0.2699], ["H", "1a", 0.2152, 0.1418, 0.5897], ["H", "1a", 0.2434, 0.743, 0.7869], ["H", "1a", 0.2934, 0.2777, 0.7689], ["H", "1a", 0.3471, 0.8764, 0.5376], ["H", "1a", 0.4043, 0.6054, 0.9346], ["H", "1a", 0.4197, 0.5685, 0.7418], ["H", "1a", 0.4715, 0.1182, 0.3609], ["H", "1a", 0.5146, 0.2691, 0.6994], ["H", "1a", 0.5908, 0.8191, 0.4758], ["H", "1a", 0.6402, 0.1053, 0.5002], ["H", "1a", 0.6813, 0.2824, 0.2072], ["H", "1a", 0.7832, 0.9876, 0.1721], ["H", "1a", 0.854, 0.4011, 0.2161], ["H", "1a", 0.9642, 0.1008, 0.3501], ["H", "1a", 0.9602, 0.6115, 0.9806], ["H", "1a", 0.9782, 0.8934, 0.9681], ["Pt", "1a", 0.4928, 0.9894, 0.8964], ["Pt", "1a", 0.885, 0.1974, 0.8176], ["C", "1a", 0.0008, 0.5083, 0.9209], ["C", "1a", 0.0343, 0.8121, 0.2555], ["C", "1a", 0.2764, 0.3767, 0.4719], ["C", "1a", 0.3452, 0.1956, 0.5674], ["C", "1a", 0.3866, 0.6649, 0.8096], ["C", "1a", 0.4918, 0.895, 0.5455], ["C", "1a", 0.4985, 0.0831, 0.4866], ["C", "1a", 0.8259, 0.3004, 0.1679], ["C", "1a", 0.9372, 0.988, 0.163], ["C", "1a", 0.9731, 0.1356, 0.2212], ["O", "1a", 0.0261, 0.7904, 0.4077], ["O", "1a", 0.1086, 0.7009, 0.1865], ["O", "1a", 0.2357, 0.4963, 0.5358], ["O", "1a", 0.2548, 0.3906, 0.3233], ["S", "1a", 0.5616, 0.7978, 0.7492], ["S", "1a", 0.8069, 0.3957, 0.9573], ["Cl", "1a", 0.4371, 0.1819, 0.0555], ["Cl", "1a", 0.5917, 0.7641, 0.1121], ["Cl", "1a", 0.7686, 0.4091, 0.5962], ["Cl", "1a", 0.9552, 0.9931, 0.6695]], "relaxed_in": "r²SCAN+rVV10", "starting_structure": "a measured one from the Crystallography Open Database"}, "ground_state": {"method": "r²SCAN+rVV10", "program": "dft", "energy_above_hull_meV_per_atom": 162, "magnetic_order": "none"}, "notes_on_the_results": {"notes": ["Every transition is moved up by 1.17 eV, which makes the least direct gap 4.51 eV, as in HSE06. The band gap in HSE06 is 4.48 eV, and without phonons nothing is absorbed between the two.", "The transition across r²SCAN+rVV10's least direct gap, at Γ, is weak: its Kane energy 2|p|²/m is 0.04 eV, as a mean over polarisations. The first transition at that point whose mean Kane energy is 1 eV or more lies 1.72 eV higher.", "Some polarisation reaches 1 per μm at 4.51 eV, and at 5.07 eV all of them do, a spread of 0.56 eV. The first polarisation lies at 36° from c and the last at 19° from a, 75° apart.", "Up to 12 eV, the mean ε₂, smoothed by 0.1 eV, has peaks of 0.57 at 4.7 eV, 3.8 at 6.6 eV, 3.2 at 7.5 eV and 3.1 at 8.4 eV.", "The mean indices, the absorption, its onsets and the efficiency are from n and k averaged over the three principal polarisations, whose permittivities are the eigenvalues of the complex tensor. The electronic permittivity is the mean of those eigenvalues in the static limit, and so needn't be the mean index squared.", "Spin–orbit coupling, which is left out, narrows the least direct gap by 0.20 eV, and may move the onsets by as much."]}, "run_times": {"this_property": ["HSE06 single point with band energies (46 atoms, 12 k-points, bands at 7 k-points): 77 s on 16 vCPUs (Intel Xeon).", "r²SCAN+rVV10 single point with independent-particle optics (46 atoms, 36 k-points, 212 bands, k·p interpolation between the k-points): 46 s on 16 vCPUs (AMD EPYC).", "r²SCAN+rVV10 single point with independent-particle optics (46 atoms, 36 k-points, 1 k-point for the optics, 76 empty bands): 40 s on 16 vCPUs (AMD EPYC).", "Together these used 43 vCPU-minutes."]}}